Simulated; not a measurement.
{"formula": "YbPO4", "space_group": "I4_1/amd", "property": "the optical frequencies, with the atoms that move in each", "method": {"name": "lattice dynamics at Γ, starting from the crystal as relaxed in PBEsol", "program": "our DFT code", "run_in": "PBEsol", "as_run": ["Our DFT code calculated the vibrations at Γ by perturbation theory in PBEsol, for the relaxed crystal, in its magnetic order."], "in_general": "The harmonic frequencies at the zone centre of the primitive cell are calculated in the ground state's own method and magnetic order, for a metal or an insulator. They leave out the longitudinal shift, anharmonicity and the rest of the zone, so they can't show that a crystal is stable. Against 15 or more crystals' measurements, r²SCAN's and HSE06's highest frequency was typically 2 or 3% off, more if soft. Our DFT code gives the force constants, or VASP the forces on displaced atoms, from which our own scripts take them. The scripts impose the crystal's symmetry and the acoustic sum rule, and find the modes.", "caveats": ["The ground state's runs didn't search the filling of the open d or f shell, so a state of lower energy, perhaps with a gap, may have been missed."]}, "notes": ["Our DFT code calculated the vibrations at Γ by perturbation theory in PBEsol, for the relaxed crystal, in its magnetic order."], "values": {"lowest_optical_vibration_at_Γ_in_cm⁻¹": 106, "highest_vibration_at_Γ_without_the_longitudinal_shift_in_cm⁻¹": 1030}, "structure": {"origin_choice": 2, "cell": {"a": 6.834, "c": 5.984}, "sites": [["Yb", "4a", 0, 0.75, 0.125], ["P", "4b", 0, 0.25, 0.375], ["O", "16h", 0, 0.0734, 0.2133]], "relaxed_in": "PBEsol", "starting_structure": "a measured one from the Crystallography Open Database"}, "notes_on_the_results": {"notes": ["Optical vibrations at Γ in cm⁻¹, each with the element that has the largest share of its kinetic energy: 106 (100% O), 110 (×2, 77% Yb), 127 (96% Yb), 172 (×2, 75% O), 188 (×2, 49% O), 217 (100% O), 235 (58% O), 279 (×2, 72% O), 289 (67% O), 301 (100% O), 316 (×2, 97% O), 387 (100% O), 450 (100% O), 476 (×2, 70% O), 511 (100% O), 533 (×2, 77% O), 540 (58% O), 605 (70% O), 946 (100% O), 954 (×2, 61% O), 963 (100% O), 981 (×2, 61% O), 1012 (60% O), 1030 (62% O).", "Each element's frequency in cm⁻¹, if one of its atoms moved in every primitive cell, all in step, with the other atoms held, as a root mean square over sites and directions: Yb 137, P 690 and O 570. The root mean square of all the frequencies at Γ, with the three acoustic ones as zero, is 547 cm⁻¹."]}, "run_times": {"this_calculation": ["Our DFT code, PBEsol DFPT Γ-point phonons with their ground state (12 atoms, 9×9×9 k-mesh, spin-polarised): 12 min on 16 vCPUs (AMD EPYC)."]}}